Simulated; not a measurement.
{"formula": "Pd2HfSn", "space_group": "Fm-3m", "property": "phonon-limited electrical resistivity", "method": {"name": "An attempt at harmonic phonons and their coupling to the electrons by linear response in PBEsol, with spin–orbit coupling", "program": "dft", "known_error": "In our tests on 16 heavy metals it gave 0.6 to 1.3 times the measured resistivities, and typically 0.85 times."}, "notes": ["The second relaxation has no spin–orbit coupling.", "It's in PBEsol since we don't run r²SCAN's linear response with spin–orbit coupling."], "structure": {"cell": {"a": 6.56}, "sites": [["Pd", "8c", 0.25, 0.25, 0.25], ["Hf", "4a", 0, 0, 0], ["Sn", "4b", 0.5, 0.5, 0.5]], "relaxed_in": "r²SCAN", "starting_structure": "a calculated one from the Materials Cloud three-dimensional crystals database, as copied in the data set Massive Atomic Diversity"}, "values": {"resistivity_300K_microohm_cm": null}, "ground_state": {"method": "r²SCAN", "program": "dft", "energy_above_hull_meV_per_atom": 59, "magnetic_order": "none"}, "notes_on_the_results": {"notes": ["No value is given. In PBEsol it has an imaginary harmonic phonon, of 4.1i meV at q = (0.67, 0.67, 0) in the reciprocal axes of the cell that is given. The crystal may distort, or be held by its atoms' own motion, or the functional may be wrong. A mode this small can also come from too few k-points. In that phonon, Pd has 73% of the atoms' mean square displacement and Sn 19%. Of the mean square motion between Pd and its nearest neighbours (Sn and Hf), 6% is along the bonds and the rest across them. For the linear response, the crystal was first relaxed again in PBEsol, where its volume is 1.8% smaller."]}, "run_times": {"this_property": ["PBEsol single point (4 atoms, 5×5×5 k-mesh): 6 s on 4 vCPUs (AMD EPYC).", "PBEsol relaxation, 2 runs (4 atoms): 7 s (8×8×8 k-mesh, 5 steps) and 17 s (15×15×15 k-mesh, 4 steps) on 4 vCPUs (AMD EPYC).", "PBEsol+SOC DFPT electron–phonon coupling with its ground state, Boltzmann resistivity and Eliashberg equations, stopped early after an imaginary phonon (4 atoms, 9×9×9 k-mesh, 3×3×3 q-mesh): 2.1 min on 60 vCPUs (Intel Xeon).", "Together these used 2.2 vCPU-hours."]}}